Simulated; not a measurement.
{"formula": "La2RhPd3P4", "space_group": "P-4m2", "property": "orbital make-up of the electronic states", "method": {"name": "r²SCAN, with Löwdin's projections of the states", "program": "our DFT code", "known_error": "In our tests on 61 crystals, our DFT code and VASP agreed within 0.05 eV on a centre and 1 point on a share nine times in ten, but another choice of orbitals often changes a share by 10 to 60% of itself, and typically moves a centre by 0.1 eV, or by 0.3 for an early metal's d and 0.7 for a metal's p."}, "notes": ["Our DFT code projects the states on free atoms' orbitals, made orthogonal by Löwdin's method, and our own script averages over energy, so counts and shares are approximate.", "A shell's centre is the mean energy of the middle 80% of its filled states, over all its element's atoms, and its marks are the means around their 10% and 90% points. Its count includes its share of the bonds, so a formally empty shell has one too.", "Energies are from the Fermi level, and states are counted down to −12 eV, or −17 for La 5d and P 3p. A shell may have gaps between its marks, so its centre is a mean and needn't be a level. Weight in a distant band can pull a mark far out, and the centre too.", "Densities of states are of both spins, and are converged to about 5%, except beside narrow peaks and in dips. Those at the Fermi level are averaged over about 0.1 eV, so beside a steep edge they take in its tail.", "The rest of the states lies in shells that aren't named, such as most elements' outer s, or in no orbital, as between the atoms. Most metals' empty p shells aren't projected on, so their neighbours' counts and shares take in part of that weight.", "The d shell of La is wide enough to take in part of the neighbours' states, so its weight in the filled states and at the Fermi level can be too high.", "The f shell of La is empty in the free atom, so its count is mixed in from other states, and its weight in the filled states and at the Fermi level depends much on the projection."], "structure": {"cell": {"a": 4.302, "c": 9.606}, "sites": [["La", "2g", 0, 0.5, 0.2545], ["Rh", "1a", 0, 0, 0], ["Pd", "1b", 0.5, 0.5, 0], ["Pd", "2g", 0, 0.5, 0.6158], ["P", "1c", 0.5, 0.5, 0.5], ["P", "1d", 0, 0, 0.5], ["P", "2g", 0, 0.5, 0.8709]], "relaxed_in": "r²SCAN", "starting_structure": "a calculated one from the Alexandria database"}, "values": {"filled_shells": {"La 5d": {"electrons_per_atom": 2.2, "centre_eV": -3.08, "lower_mark_eV": null, "upper_mark_eV": -0.5}, "La 4f": {"electrons_per_atom": 0.2, "centre_eV": -2.21, "lower_mark_eV": -6.0, "upper_mark_eV": -0.3}, "Rh 4d": {"electrons_per_atom": 8.4, "centre_eV": -2.63, "lower_mark_eV": -5.1, "upper_mark_eV": -0.6}, "Pd 4d": {"electrons_per_atom": 9.1, "centre_eV": -4.14, "lower_mark_eV": -6.1, "upper_mark_eV": -2.0}, "P 3p": {"electrons_per_atom": 3.5, "centre_eV": -4.17, "lower_mark_eV": -6.5, "upper_mark_eV": -0.9}}, "states_at_the_fermi_level_per_eV_per_atom": 0.41, "mean_states_per_eV_per_atom_in_ranges_from_the_fermi_level": {"−1.5 to 0 eV": 0.51, "−0.3 to 0 eV": 0.53, "0 to 0.3 eV": 0.38, "0 to 1.5 eV": 0.37}, "shares_at_the_fermi_level_percent": {"P 3p": 28, "Rh 4d": 28, "Pd 4d": 17, "La 5d": 16, "La 4f": 3, "the rest": 8}, "states_at_the_fermi_level_per_eV_per_atom_of_its_element": {"La 5d": 0.33, "La 4f": 0.065, "Rh 4d": 1.13, "Pd 4d": 0.23, "P 3p": 0.28}}, "ground_state": {"method": "r²SCAN", "program": "our DFT code", "energy_above_hull_meV_per_atom": 96, "magnetic_order": "none"}, "notes_on_the_results": {"notes": ["Part of La 5d lies far down, among the s bands, which pull its lower mark down to −9.2 eV, so that isn't given as a value.", "Within 1.5 eV of the Fermi level the density of states, per eV and atom and averaged over about 0.1 eV, is highest (0.77) at −0.45 eV. It stays above half of that from −0.78 to +0.08 eV. Within 1.5 eV of the Fermi level it is lowest (0.27) at +1.25 eV."]}, "run_times": {"this_property": ["Our DFT code, r²SCAN single point with density of states (10 atoms, 256 k-points, 1,575-point k-mesh for the density of states): 27 s on 16 vCPUs (AMD EPYC)."]}}